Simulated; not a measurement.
{"formula": "TaV4Mn5", "space_group": "P4/mmm", "property": "orbital make-up of the electronic states", "method": {"name": "r²SCAN, with Löwdin's projections of the states", "program": "our DFT code", "known_error": "In our tests on 61 crystals, our DFT code and VASP agreed within 0.05 eV on a centre and 1 point on a share nine times in ten, but another choice of orbitals often changes a share by 10 to 60% of itself, and typically moves a centre by 0.1 eV, or by 0.3 for an early metal's d and 0.7 for a metal's p."}, "notes": ["Our DFT code projects the states on free atoms' orbitals, made orthogonal by Löwdin's method, and our own script averages over energy, so counts and shares are approximate.", "A shell's centre is the mean energy of the middle 80% of its filled states, over all its element's atoms, and its marks are the means around their 10% and 90% points. Its count includes its share of the bonds, so a formally empty shell has one too.", "Energies are from the Fermi level, and states are counted down to −12 eV, or −17 for Ta 5d and V 3d. A shell may have gaps between its marks, so its centre is a mean and needn't be a level. Weight in a distant band can pull a mark far out, and the centre too.", "Densities of states are of both spins, and are converged to about 5%, except beside narrow peaks and in dips. Those at the Fermi level are averaged over about 0.1 eV, so beside a steep edge they take in its tail.", "The rest of the states lies in shells that aren't named, such as most elements' outer s, or in no orbital, as between the atoms. Most metals' empty p shells aren't projected on, so their neighbours' counts and shares take in part of that weight.", "These states are calculated without spin–orbit coupling, which would split Ta 5d.", "The remaining notes are on the crystal's structure and ground state.", "r²SCAN can give a metal moments that are too large, or that the real one lacks, and can choose the wrong order.", "r²SCAN's large moments on V made several metals' volumes over 5% too large in our tests."], "values": {"filled_shells": {"Ta 5d": {"electrons_per_atom": 4.2, "centre_eV": -2.15, "lower_mark_eV": -4.2, "upper_mark_eV": -0.5}, "V 3d": {"electrons_per_atom": 3.9, "centre_eV": -1.94, "lower_mark_eV": -3.7, "upper_mark_eV": -0.6}, "Mn 3d": {"electrons_per_atom": 5.8, "centre_eV": -2.43, "lower_mark_eV": -3.7, "upper_mark_eV": -1.0}}, "states_at_the_fermi_level_per_eV_per_atom": 0.52, "mean_states_per_eV_per_atom_in_ranges_from_the_fermi_level": {"−1.5 to 0 eV": 1.05, "−0.3 to 0 eV": 0.56, "0 to 0.3 eV": 0.39, "0 to 1.5 eV": 0.77}, "shares_at_the_fermi_level_percent": {"V 3d": 42, "Mn 3d": 29, "Ta 5d": 9, "the rest": 19}, "states_at_the_fermi_level_per_eV_per_atom_of_its_element": {"Ta 5d": 0.48, "V 3d": 0.55, "Mn 3d": 0.31}}, "structure": {"cell": {"a": 2.958, "c": 15.585}, "sites": [["Ta", "1a", 0, 0, 0], ["V", "2g", 0, 0, 0.2102], ["V", "2g", 0, 0, 0.4036], ["Mn", "1d", 0.5, 0.5, 0.5], ["Mn", "2h", 0.5, 0.5, 0.1177], ["Mn", "2h", 0.5, 0.5, 0.3081]], "relaxed_in": "r²SCAN", "starting_structure": "a calculated one from the Alexandria database"}, "ground_state": {"method": "r²SCAN", "program": "our DFT code", "energy_above_hull_meV_per_atom": 25, "magnetic_order": "antiferromagnetic"}, "notes_on_the_results": {"notes": ["Within 1.5 eV of the Fermi level the density of states, per eV and atom and averaged over about 0.1 eV, is highest (1.59) at +1.45 eV. Within 1.5 eV of the Fermi level it is lowest (0.36) at +0.25 eV."]}, "run_times": {"this_property": ["Our DFT code, r²SCAN single point with density of states (20 atoms, 432 k-points, 1,452-point k-mesh for the density of states, spin-polarised): 96 s on 16 vCPUs (AMD EPYC)."]}}